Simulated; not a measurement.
{"formula": "Ta2Ni2Ir", "space_group": "P4/mbm", "property": "orbital make-up of the electronic states", "method": {"name": "r²SCAN, with Löwdin's projections of the states", "program": "our DFT code", "known_error": "In our tests on 61 crystals, our DFT code and VASP agreed within 0.05 eV on a centre and 1 point on a share nine times in ten, but another choice of orbitals often changes a share by 10 to 60% of itself, and typically moves a centre by 0.1 eV, or by 0.3 for an early metal's d and 0.7 for a metal's p."}, "notes": ["Our DFT code projects the states on free atoms' orbitals, made orthogonal by Löwdin's method, and our own script averages over energy, so counts and shares are approximate.", "A shell's centre is the mean energy of the middle 80% of its filled states, over all its element's atoms, and its marks are the means around their 10% and 90% points. Its count includes its share of the bonds, so a formally empty shell has one too.", "Energies are from the Fermi level, and states are counted down to −12 eV, or −17 for Ta 5d. A shell may have gaps between its marks, so its centre is a mean and needn't be a level. Weight in a distant band can pull a mark far out, and the centre too.", "Densities of states are of both spins, and are converged to about 5%, except beside narrow peaks and in dips. Those at the Fermi level are averaged over about 0.1 eV, so beside a steep edge they take in its tail.", "The rest of the states lies in shells that aren't named, such as most elements' outer s, or in no orbital, as between the atoms. Most metals' empty p shells aren't projected on, so their neighbours' counts and shares take in part of that weight.", "These states are calculated without spin–orbit coupling, which would split Ir 5d and Ta 5d."], "structure": {"cell": {"a": 6.708, "c": 3.107}, "sites": [["Ta", "4g", 0.1767, 0.6767, 0], ["Ni", "4h", 0.3759, 0.8759, 0.5], ["Ir", "2b", 0, 0, 0.5]], "relaxed_in": "r²SCAN", "starting_structure": "a calculated one from the Alexandria database"}, "values": {"filled_shells": {"Ta 5d": {"electrons_per_atom": 4.1, "centre_eV": -3.32, "lower_mark_eV": -5.8, "upper_mark_eV": -0.8}, "Ni 3d": {"electrons_per_atom": 8.7, "centre_eV": -2.96, "lower_mark_eV": -4.7, "upper_mark_eV": -1.4}, "Ir 5d": {"electrons_per_atom": 7.9, "centre_eV": -3.4, "lower_mark_eV": -5.4, "upper_mark_eV": -1.5}}, "states_at_the_fermi_level_per_eV_per_atom": 0.32, "mean_states_per_eV_per_atom_in_ranges_from_the_fermi_level": {"−1.5 to 0 eV": 0.73, "−0.3 to 0 eV": 0.26, "0 to 0.3 eV": 0.48, "0 to 1.5 eV": 0.71}, "shares_at_the_fermi_level_percent": {"Ta 5d": 42, "Ni 3d": 28, "Ir 5d": 8, "the rest": 23}, "states_at_the_fermi_level_per_eV_per_atom_of_its_element": {"Ta 5d": 0.33, "Ni 3d": 0.22, "Ir 5d": 0.12}}, "ground_state": {"method": "r²SCAN", "program": "our DFT code", "energy_above_hull_meV_per_atom": 21, "magnetic_order": "none"}, "notes_on_the_results": {"notes": ["Within 1.5 eV of the Fermi level the density of states, per eV and atom and averaged over about 0.1 eV, is highest (1.21) at −1.20 eV. Within 1.5 eV of the Fermi level it is lowest (0.25) at −0.20 eV."]}, "run_times": {"this_property": ["Our DFT code, r²SCAN single point with density of states (10 atoms, 396 k-points, 2,100-point k-mesh for the density of states): 22 s on 16 vCPUs (AMD EPYC)."]}}